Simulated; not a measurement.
{"formula": "KCuAlF6", "space_group": "Pnma", "property": "effective masses", "method": {"name": "r²SCAN without spin–orbit coupling or phonons, as the bare bands' conductivity masses, averaged over each edge's carriers at 300 K", "program": "The DFT code and BoltzTraP2 26.3.1"}, "notes": ["A carrier's mass is the harmonic mean over directions.", "The distance to the next band is the least at one k-point, among the states within 0.1 eV of the edge.", "The moments are held in their order, which a real crystal may have lost at 300 K. Another order, even of nearly the same energy, can halve or double a heavy mass.", "Values are capped at 50 mₑ. A heavier mass is only rough, and the interpolation's noise can make it far too light.", "Coordinates of k are in the reciprocal axes of the conventional cell.", "The remaining notes are on the crystal's structure and ground state.", "r²SCAN can choose the wrong magnetic order, or give one to a crystal that really has none."], "caution": "Some of these results are doubtful; see the notes after them.", "structure": {"cell": {"a": 6.632, "b": 7.039, "c": 9.739}, "sites": [["K", "4c", 0.0141, 0.25, 0.3814], ["Cu", "4c", 0.1839, 0.25, 0.7382], ["Al", "4a", 0, 0, 0], ["F", "4c", 0.0679, 0.25, 0.0135], ["F", "4c", 0.4252, 0.25, 0.8379], ["F", "8d", 0.1139, 0.5092, 0.8322], ["F", "8d", 0.2387, 0.5574, 0.0751]], "relaxed_in": "r²SCAN", "starting_structure": "a calculated one from the Materials Project"}, "values": {"electron_mass_mₑ": 16, "electron_masses_by_direction_mₑ": {"along a": 7.9, "along b": 30, "along c": 33}, "electron_density_of_states_mass_mₑ": 9.8, "effective_density_of_conduction_states_at_300_K_per_cm3": 7.7e+20, "conduction_bottom_at": "zone-boundary point k = (0.5, 0, 0)", "distance_to_the_next_conduction_band_of_its_spin_eV": 0.0, "hole_mass_mₑ": 32, "hole_masses_by_direction_mₑ": {"along b": 20, "along c": 24, "along a": "over 50"}, "hole_density_of_states_mass_mₑ": 18, "effective_density_of_valence_states_at_300_K_per_cm3": 1.9e+21, "valence_top_at": "Γ", "distance_to_the_next_valence_band_of_its_spin_eV": 0.0}, "ground_state": {"method": "r²SCAN", "program": "dft", "energy_above_hull_meV_per_atom": 0, "magnetic_order": "antiferromagnetic"}, "notes_on_the_results": {"notes": ["The valence band comes within 0.02 eV of its top at the zone-boundary point k = (0.5, 0, 0) too.", "Holes, whose edge lies at Γ: 19.5 mₑ along b, 23.5 along c and over 9100 along a, with a harmonic mean of 31.9. Their band comes within 0.02 eV of that edge at the zone-boundary point k = (0.5, 0, 0), where the gap counts as direct. Their density-of-states mass, with all bands and valleys, is 17.7 mₑ. At the edge's own wavevector, the next band of its spin lies 0.07 eV lower. Among the states within 0.1 eV of the edge, that vertical distance falls to zero.", "The gap of these bands, 1.38 eV, is well under HSE06's, 4.75, but HSE06 can overstate the gaps of such compounds, so either may be the nearer.", "The remaining notes are on the crystal's structure and ground state.", "Without a U, the gap in r²SCAN of a compound with moments on an open d shell can be several times too narrow."], "on_the_method": {"known_error": "We have no test on magnets or on bands as narrow as its electrons' and holes', whose masses depend strongly on the functional, and whose real carriers often hop as small polarons."}}, "run_times": {"this_property": ["r²SCAN single point with band energies, 5 runs (36 atoms, 90 k-points, spin-polarised): from 33 s (bands at 1 k-point) to 5.3 min (bands at 320 k-points) on 16 vCPUs (AMD EPYC), summing to 13 min.", "BoltzTraP2, band interpolation and Boltzmann transport (36 atoms, 8 bands, 119 irreducible k-points): 6 s on 4 vCPUs (AMD EPYC).", "Together these used 3.5 vCPU-hours."]}}